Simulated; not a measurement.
{"formula": "ScPSe3S", "space_group": "P-1", "property": "spin–orbit splittings at the band edges", "method": {"name": "r²SCAN with spin–orbit coupling", "program": "dft", "known_error": "In our tests on 11 semiconductors with no atom heavier than tellurium, r²SCAN's split-off energies were typically 5% under the measured ones (in Carrier and Wei, arXiv:cond-mat/0403409), while its gaps are usually too narrow, and its spin splittings have had only one test against measurement (Sakano et al., arXiv:1205.3005)."}, "notes": ["The bands, and so the gap, were made self-consistent with spin–orbit coupling, with no atom moved.", "The crystal has an inversion, which with time reversal keeps every level twofold, so no band's spins are split.", "Coordinates of k are in the reciprocal axes of the conventional cell.", "The remaining notes are on the crystal's structure and ground state.", "The gap in r²SCAN+rVV10 is typically 20 to 30% too narrow, by our tests."], "caution": "The crystal's structure or ground state is in some doubt; see the notes after the results.", "structure": {"cell": {"a": 6.48, "b": 6.682, "c": 6.927, "alpha": 84.7, "beta": 88.02, "gamma": 80.59}, "sites": [["Sc", "2i", 0.2011, 0.1986, 0.0659], ["P", "2i", 0.3123, 0.7652, 0.8136], ["Se", "2i", 0.0771, 0.0421, 0.7405], ["Se", "2i", 0.4099, 0.2683, 0.373], ["Se", "2i", 0.4096, 0.7825, 0.1144], ["S", "2i", 0.1223, 0.5477, 0.8011]], "relaxed_in": "r²SCAN+rVV10", "starting_structure": "a calculated one from the Open Quantum Materials Database"}, "values": {"r²SCAN_gap_without_the_coupling_eV": 1.28, "r²SCAN_gap_with_the_coupling_eV": 1.27, "valence_top_at": "zone-boundary point k = (0.5, 0, 0)", "conduction_bottom_at": "near k = (0.04, 0.02, 0.19)", "valence_spin_splitting_meV": 0, "valence_spin_splitting_coefficient_α_eV_Å": 0, "conduction_spin_splitting_meV": 0, "conduction_spin_splitting_coefficient_α_eV_Å": 0}, "ground_state": {"method": "r²SCAN+rVV10", "program": "dft", "energy_above_hull_meV_per_atom": 8, "magnetic_order": "none"}, "notes_on_the_results": {"notes": ["Without the coupling, neither edge is a threefold level that lies clear of the other bands, so no split-off energy is given.", "The remaining notes are on the crystal's structure and ground state.", "Another structure of this formula, one from OQMD in space group P-1 too but with its atoms arranged differently, lies 7 meV per atom below the crystal."]}, "run_times": {"this_property": ["r²SCAN single point (12 atoms, 36 k-points): 12 s on 4 vCPUs (AMD EPYC).", "r²SCAN single point (12 atoms, 144 k-points): 9 s on 16 vCPUs (AMD EPYC).", "r²SCAN single point with band energies (12 atoms, 36 k-points, bands at 125 k-points): 15 s on 16 vCPUs (AMD EPYC).", "r²SCAN single point with band energies, 2 runs (12 atoms, 36 k-points): 14 s (bands at 15 k-points) and 19 s (bands at 30 k-points) on 4 vCPUs (AMD EPYC).", "r²SCAN+SOC single point with band energies (12 atoms, 36 k-points, with a search for the band edges over many further k-points): 18 s on 16 vCPUs (AMD EPYC).", "Together these used 14 vCPU-minutes."]}}